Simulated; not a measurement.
{"formula": "Rb3KTl4Cl8", "space_group": "R-3m", "property": "relaxed structure and formation energy", "method": {"name": "r²SCAN+rVV10", "program": "our DFT code"}, "notes": ["A learned potential took the relaxation's first steps, and DFT finished it. No distortion of lower symmetry was looked for, except any that an order of spins or orbitals brings, so the crystal may be unstable against one.", "The values with spin–orbit coupling rest on a further run, with no atom moved. All the others leave it out. In our tests on six compounds, our DFT code and VASP differed by 0.01 eV per atom on average in the coupling's effect on the formation energy.", "The hull is built from a list of measured and predicted phases of these elements, in the same method. Most of those were relaxed by a learned potential and then loosely by DFT, which in a few left the potential's cell as it was.", "Without spin–orbit coupling, which lowers free atoms of Tl, Pb, Bi and Po, the cohesive energy is too high.", "A label such as Tl1 counts that element's sites, in the structure's order.", "The formation energy is relative to bcc Rb, bcc K, hcp Tl and Cl₂ molecules.", "Our list of phases has no other structure of this formula, so none was compared.", "Without spin–orbit coupling, the gap in r²SCAN+rVV10 of a halide of Tl or Pb is typically about 10% too narrow.", "With spin–orbit coupling a gap in r²SCAN+rVV10 is usually too narrow, so it needn't be nearer the real one than the gap without."], "caution": "Some of these results are doubtful; see the notes after them.", "values": {"formation_energy_eV_per_atom": -1.723, "energy_above_hull_meV_per_atom": 26, "cohesive_energy_eV_per_atom": 3.18, "band_gap_eV": 3.92, "density_g_per_cm3": 4.38, "volume_Å3_per_atom": 33.08, "magnetic_order": "none", "formation_energy_with_spin_orbit_eV_per_atom": -1.678, "band_gap_with_spin_orbit_eV": 3.73, "dimensions_of_bonding": 3, "is_polar": false, "nearest_neighbours_Å": {"K–Cl": 3.17, "Tl–Cl": 3.19, "Rb–Cl": 3.23}, "neighbours": {"Rb": "6 Cl at 3.23 Å [RbCl₆ octahedron]", "K": "6 Cl at 3.17 Å [KCl₆ octahedron]", "Tl1": "6 Cl at 3.25 Å [TlCl₆ octahedron]", "Tl2": "6 Cl at 3.19 Å [TlCl₆ octahedron]", "Cl1": "3 Tl at 3.19 Å and 3 Rb at 3.23 Å", "Cl2": "1 K at 3.17 Å, 3 Tl (2 at 3.19 and 1 at 3.25 Å) and 2 Rb at 3.23 Å"}, "lowest_mixture_of_other_formulas": [{"formula": "TlCl", "space_group": "Pm-3m", "share_of_atoms": 0.5, "formation_energy_eV_per_atom": -1.214, "structure_is_from": "the Materials Project"}, {"formula": "RbCl", "space_group": "Pm-3m", "share_of_atoms": 0.375, "formation_energy_eV_per_atom": -2.282, "structure_is_from": "the Materials Project"}, {"formula": "KCl", "space_group": "Fm-3m", "share_of_atoms": 0.125, "formation_energy_eV_per_atom": -2.288, "structure_is_from": "the Materials Project"}], "energy_above_that_mixture_meV_per_atom": 26}, "structure": {"cell": {"a": 9.075, "c": 22.265}, "sites": [["Rb", "9d", 0.5, 0, 0.5], ["K", "3b", 0, 0, 0.5], ["Tl", "3a", 0, 0, 0], ["Tl", "9e", 0.5, 0, 0], ["Cl", "6c", 0, 0, 0.2513], ["Cl", "18h", 0.1637, 0.8363, 0.5831]], "relaxed_in": "r²SCAN+rVV10", "before_relaxation": {"source": "a calculated one from the Alexandria database", "space_group": "R-3m", "cell": {"a": 9.298, "c": 22.686}, "sites": [["Rb", "9d", 0.5, 0, 0.5], ["K", "3b", 0, 0, 0.5], ["Tl", "3a", 0, 0, 0], ["Tl", "9e", 0.5, 0, 0], ["Cl", "6c", 0, 0, 0.2515], ["Cl", "18h", 0.1636, 0.8364, 0.5833]]}}, "notes_on_the_results": {"notes": ["Through its 6 Cl, each Tl shares edges with 6 Tl. That count leaves out Rb and K.", "The RbCl in the mixture lies 5 meV per atom below its usual form, which is in space group Fm-3m (COD 9009736).", "No moments survive from a start with parallel spins.", "Whether the band gap is direct is left open, since the calculated cell is nearly 4 copies of a smaller one, whose bands it folds together."], "on_the_method": {"known_error": "On compounds with a large volume per atom in our tests, it missed measured formation enthalpies by 0.06 eV per atom and volumes by 1.7% on average. Its competing phases and elements may have used any of our builds. Put on one zero, their energies agreed within 0.13 meV per atom in nine of ten, but about one magnetic run in fifty ended in another state."}}, "run_times": {"relaxation_and_ground_state": ["The learned potential PET-MAD, first guess at the structure, which DFT may not use (16 atoms): 12 s on 4 vCPUs (AMD EPYC).", "Our DFT code, r²SCAN+rVV10 single point, 2 runs (16 atoms, 16 k-points): 18 s and 30 s (spin-polarised) on 4 vCPUs (Intel Xeon).", "Our DFT code, r²SCAN+rVV10 relaxation (16 atoms, 16 k-points, 7 steps): 33 s on 4 vCPUs (Intel Xeon).", "Our DFT code, r²SCAN+rVV10 relaxation (16 atoms, 4×4×4 k-mesh, 2 steps): 8 s on 16 vCPUs (Intel Xeon).", "Our DFT code, r²SCAN+rVV10 single point with band energies, 2 runs (16 atoms, 16 k-points): 7 s (bands at 32 k-points) and 11 s (bands at 35 k-points) on 16 vCPUs (Intel Xeon).", "Our DFT code, r²SCAN+rVV10 single point with band energies (16 atoms, 16 k-points, bands at 11 k-points): 20 s on 4 vCPUs (Intel Xeon).", "Our DFT code, r²SCAN+rVV10+SOC single point with band energies, 2 runs (16 atoms, 16 k-points): 13 s (bands at 8 k-points) and 14 s (with a search for the band edges over many further k-points) on 16 vCPUs (Intel Xeon).", "Together these used 22 vCPU-minutes."]}}